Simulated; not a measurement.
{"step": "RhCl(CO)2* → Rh(CO)2* + Cl*", "covered_by": "Cl*, 6 in the cell, or 5.9 a nm²", "face": "RhAl(110)", "about": "Part of a network of reactions for the thermal atomic layer deposition of RhAl on itself. The slab was cut from the crystal at rev-vdW-DF2's lattice (a = 2.990 Å), and is 6.4 Å thick, with its lowest 50% of atoms held and Al and Rh outermost. In rev-vdW-DF2 it had the lowest surface energy of 8 endings of 5 low-index faces that aren't polar, each in its smallest cell, at chemical potentials midway between those of the film's equilibria with its two neighbouring solids. In rev-vdW-DF2's tests of this slab with Cl, CO and an adatom, a finer k-mesh than the energies' moved an energy of adsorption by up to 0.04 eV (2.3%), a wider cell (where the site was the same) by 0.009 eV (0.5%), and more held layers by 0.06 eV (3.7%), where the percentages are of those energies' mean size.", "method": "Plane-wave PAW DFT in our DFT code. rev-vdW-DF2 made the structures and vibrations, from starts that learned potentials proposed, and r²SCAN+rVV10, optB88-vdW and RPBE are single points on those structures. optB88-vdW is close kin to rev-vdW-DF2, so their agreement shows little. RPBE has no dispersion, so it binds large fragments too weakly, to the slab and to each other. A star marks what is adsorbed. Energies are electronic, with no zero-point energy unless they say so. PET-MAD ran with D3 dispersion. The slab is Al32Rh32, with its lowest 32 atoms held, in a cell of 1.01 nm² by 25 Å, with a dipole correction. Its k-mesh is 2×2 shifted for structures and 3×3 for energies, which are extrapolated from a Gaussian smearing of 0.2 eV. Each energy had a search for lower electronic states. rev-vdW-DF2's also tested for a magnet, and the other methods have spin only where it found one. In a bond or a structure the slab's atoms are marked (s) and the layer's (l), and z is from the slab's highest atom under the layer alone. Atoms count as bonded within 1.22 times the sum of their covalent radii plus 0.1 Å, and hollows of different stacking aren't told apart. Wavenumbers are with the slab held still, so by the reduced mass the stretch of a bond to one of its atoms is too low, by up to about half where that atom is much the lighter. The layer is held still too, so the stretch of a heavy atom's bond to one of its light atoms can be several times too low. The layer's copies are spectators, and whatever the equation names is added to them. Every structure has that same count, which stay whole on the slab but are arranged anew, and its energy is taken against the layer alone, as its own search arranged it, which needn't be the lowest way. What is added can squeeze the spectators into the rest of a small cell, which can cost more than on a wide face at this coverage. Only a metal atom that is added, bare or in a complex, may bond to spectators, and not if one of its ligands is their like. Any other bond to one counts as another species, and so as another step. Whether such a layer would form, or last at a process's temperature, isn't tested here. Each reactant and product is at its lowest found, in a cell of its own with the whole layer. But RhCl(CO)2* was sought by landing the free molecule, so a lower form may lie behind a barrier. A path may pass through such a form, and the values still count from the given one.", "the_layer_alone_in_rev-vdW-DF2": {"copies_by_their_bonds": {"Cl to 1 Al and 1 Rh": 4, "Cl to 1 Al and 2 Rh": 2}}, "search": "The learned potential PET-MAD began 18 scans and 40 guesses with the bonds half made, tried tops in 64 further arrangements of the spectators, and refined the lowest. DFT tried 2 of its lowest paths, and a lower one may exist. Moves between sites, of the spectators too, are taken to be faster than the step.", "known_errors": ["Against 15 barriers of small molecules on Ru, Rh, Ir and NiAl, derived from measurements (three are those of functionals that match molecular beams, one of them RPBE), the mean absolute error was 0.41 eV (46% of the mean size) in rev-vdW-DF2, 0.50 (55%) in r²SCAN+rVV10, 0.35 (39%) in optB88-vdW and 0.16 (18%) in RPBE. On average rev-vdW-DF2 put the 7 from the gas 0.56 eV (77%) too low, the 5 splittings on the surface 0.29 eV (31%) too low and the 3 recombinations 0.28 eV (22%) too high. In rev-vdW-DF2, 29 differences between them of over 0.2 eV (0.87 on average) were 58% off, and 86% had the right sign. So rev-vdW-DF2 missed our pass mark (0.2 eV and 25%, with differences under 50% off and 85% right in sign). RPBE met it. Trends between faces are barely tested. No measured case had a halogen, a precursor or a large ligand, or was on Mo or a silicide.", "In all 26 whole reactions that were checked against tabulated enthalpies (of metal halides, carbonyls and RuO₄), all four methods put the way from the gaseous precursor to the film too far uphill, by a mean 1.6 to 1.9 eV a molecule (47% to 57% of the mean size). Their spread doesn't show this error, and how it's shared among the steps is unknown.", "That check is of clean faces. Among spectators only two values were checked, water's binding among O on Ru and CO's barrier to burning among O on Rh (with 0.44 of a layer, against the measured 0.5), and the mean absolute error was 0.18 eV (20% of the mean size) in rev-vdW-DF2, 0.33 (37%) in r²SCAN+rVV10, 0.18 (21%) in optB88-vdW and 0.27 (30%) in RPBE. These are too few for a pass.", "A lower arrangement may exist. A fragment that is no step's reactant has seldom had such a start.", "Of 161 random states and tops on covered faces, a search twice as long from another seed found one lower by over 0.1 eV for 29 (18%), by 1.12 eV at most, and only a higher one for 25. It found one for 1 of the 2 that had none.", "In 14 random cases with no spin in the narrower cells, VASP's r²SCAN+rVV10 gave the saddles' heights over their two ends within 0.008 eV of this program's on average (1.0% of their mean size), and 0.04 eV at worst."], "outcome": "The top is a saddle that was converged on DFT's forces, with a negative curvature along its mode. DFT relaxations from its two sides gave the structures before and after it. Those could stop at 0.05 eV/Å, so either may be a shelf and no true minimum.", "top_above_the_reactants_eV": {"covered": {"rev-vdW-DF2": -0.03, "r²SCAN+rVV10": 0.02, "optB88-vdW": 0.0, "RPBE": 0.0, "range": "0.05 eV, of values near zero (0.05 eV without RPBE)"}, "clean": {"rev-vdW-DF2": 0.14, "r²SCAN+rVV10": 0.1, "optB88-vdW": 0.14, "RPBE": 0.09}}, "top_above_the_free_molecule_eV": {"covered": {"rev-vdW-DF2": -2.15, "r²SCAN+rVV10": -2.24, "optB88-vdW": -2.18, "RPBE": -0.21, "range": "2.03 eV, 120% of their mean size (0.09 eV without RPBE)", "signs": "agree"}, "clean": {"rev-vdW-DF2": -3.2, "r²SCAN+rVV10": -3.6, "optB88-vdW": -3.15, "RPBE": -1.77}}, "rise_of_the_top_from_the_clean_face_eV": {"rev-vdW-DF2": 1.06, "r²SCAN+rVV10": 1.36, "optB88-vdW": 0.97, "RPBE": 1.56, "range": "0.59 eV, 48% of their mean size (0.39 eV without RPBE)", "signs": "agree"}, "entrance": "PET-MAD pressed the molecule through the layer onto the slab and lifted it off in several ways, and DFT relaxed only the highest point of the lowest one or two, with the height of its centre held and springs that keep its bonds from stretching far, which can raise it. A point whose layer then moved by over 0.8 Å is passed over, so the easiest way in may be lower. It lay 2.0 Å from the slab, and at 0.03 eV against the free molecule in rev-vdW-DF2. So no clear barrier over the gas was seen, but the potential may hide one further in. In rev-vdW-DF2 it takes 1.9 eV/Å to hold it there, so it's on a steep slope, and the top lies elsewhere. The layer moved by up to 0.4 Å in that relaxation, so a point further in may lie higher.", "rates": {"about": "By transition-state theory, at kT/h over the highest in free energy of the top and the two sides, with no tunnelling, diffusion or count of equivalent paths. Where two fragments meet, a constant is per site, and is to be multiplied by both coverages. The adsorbate's atoms vibrate harmonically on a rigid slab, with imaginary modes and those under 50 cm⁻¹ raised to that, which understates the entropy of what is loosely bound. They leave out the layer's own vibrations and the entropy of its arrangements. The products apart have no energy here, so no rise to them is counted.", "°C": [200, 300, 400], "forward": {"rev-vdW-DF2_zero_point_change_to_the_top_eV": -0.01, "rev-vdW-DF2_prefactor_over_the_top_at_300_°C_per_s": "1.9e+12", "log10_rate_constant_per_s": {"rev-vdW-DF2": [12.7, 12.6, 12.6], "r²SCAN+rVV10": [12.1, 12.1, 12.1], "optB88-vdW": [12.3, 12.3, 12.3], "RPBE": [12.3, 12.3, 12.3], "range": [0.6, 0.5, 0.5], "range_without_RPBE": [0.6, 0.5, 0.5]}}, "from_the_gas": {"about": "Of an ideal gas that is trapped at every collision, and then either leaves or takes this step, on 15 sites a nm². It assumes a free way to where the path begins, which may be a ready hole in the layer, so the real chance may be orders of magnitude lower.", "collisions_per_site_and_s_at_10_Pa": [5800.0, 5300.0, 4900.0], "log10_chance_per_collision_if_the_way_in_is_free": {"rev-vdW-DF2": [0.0, 0.0, 0.0], "r²SCAN+rVV10": [0.0, 0.0, 0.0], "optB88-vdW": [0.0, 0.0, 0.0], "RPBE": [-4.0, -4.2, -4.4], "range": [4.0, 4.2, 4.4], "range_without_RPBE": [0.0, 0.0, 0.0]}}}, "in_rev-vdW-DF2": {"apart": {"RhCl(CO)2*": "Rh to 2 Al and 2 Rh; C to 1 Rh; Cl to 1 Al and 1 Rh", "Cl*": "Cl to 1 Al and 2 Rh"}, "along_the_path": {"before": {"eV_against_the_top_on_the_structures_mesh": -0.01, "parting_Rh1–Cl6_Å": 2.67, "bonded": "Rh to 2 Al and 2 Rh; C to 1 Rh; Cl to 1 Al and 1 Rh"}, "top": {"eV_against_the_top_on_the_structures_mesh": 0.0, "parting_Rh1–Cl6_Å": 2.89, "bonded": "Rh to 2 Al and 2 Rh; C to 1 Rh; Cl to 2 Al and 1 Rh"}, "after": {"eV_against_the_top_on_the_structures_mesh": -0.01, "parting_Rh1–Cl6_Å": 3.23, "bonded": "Rh to 2 Al and 2 Rh; C to 1 Rh; Cl to 2 Al and 1 Rh"}}, "at_the_top": {"bonds_to_the_slab_Å": {"Rh1–Al(s)": [2.43, 2.46], "Rh1–Rh(s)": [2.78, 2.94], "C4–Rh(s)": [2.13], "Cl6–Rh(s)": [2.53], "Cl6–Al(s)": [2.67, 2.67]}, "own_bonds_Å": {"Rh1–C2": 1.94, "C2–O3": 1.15, "Rh1–C4": 1.94, "C4–O5": 1.18}, "bader_charge_e": -1.37, "bader_charges_e": {"Rh1": -0.42, "C2": 0.98, "O3": -1.09, "C4": 0.84, "O5": -1.08, "Cl6": -0.6}, "work_function_eV": {"the_layer_alone": 5.65, "with_it": 5.82}, "wavenumbers_cm-1": "51 66 78 85 105 111 117 146 198 221 298 348 376 404 432 505 1825 2020", "to_the_nearest_spectators_Å": ["O5–Cl(l) 2.86", "O5–Cl(l) 3.20", "C4–Cl(l) 3.31"], "structure_Å": "Rh1 0.00 0.00 1.73; C2 1.04 0.23 3.35; O3 1.63 0.41 4.32; C4 -1.42 1.30 1.95; O5 -1.88 1.82 2.90; Cl6 -0.62 -2.82 1.92; Al(s) 1.07 1.34 0.01; Al(s) -0.78 -1.24 -0.24; Rh(s) -1.60 1.26 -0.17; Rh(s) 1.81 -1.12 -0.30; Al(s) -2.45 -3.59 0.13; Rh(s) 0.19 -3.64 -0.34; Cl(l) -4.02 3.35 1.78; Cl(l) -0.67 4.60 1.86; Cl(l) -4.31 -0.31 1.83"}}, "notes": ["The clean face's top is no saddle.", "Where a top lies below the reactants or the products, the barrier is only the rise to the higher of those."], "doubts": ["Some of these results are doubtful; see the notes after them."], "notes_on_the_results": {"doubts": ["In rev-vdW-DF2 2 of 6 starts of RhCl(CO)2* didn't stay as they were. The lowest of those became Rh(CO)2* + Cl*, 0.01 eV above the given state, which may be short-lived.", "In rev-vdW-DF2 2 of 5 starts of RhCl(CO)2* on the clean face didn't stay as they were. The lowest of those became Rh(CO)2* + Cl*, 0.73 eV below the given state, which may be short-lived.", "On PET-MAD 31 of 112 starts of RhCl(CO)2* on the clean face broke up, so it may split as it lands. Its state is only the lowest that stayed whole.", "On a rigid slab the saddle has no imaginary mode, so its lowest one is left out of the rates."]}, "run_times": ["a search for a fragment's layers with the learned potential PET-MAD (80 atoms): 2,173 s on 16 vCPUs (AMD EPYC).", "anneals by molecular dynamics, and relaxations with a learned potential, and not DFT (70 atoms): 98 s on one shared H100.", "relaxations with a learned potential, and not DFT (70 atoms): 1 s on one shared H100.", "rev-vdW-DF2 relaxation of a slab in our DFT code, 5 runs (70 atoms): 57 to 90 s each on 16 vCPUs (AMD EPYC, Intel Xeon).", "rev-vdW-DF2 single point on a slab in our DFT code, with a search for lower electronic states, 4 runs (70 to 76 atoms): 27 to 243 s each on 16 vCPUs (AMD EPYC, Intel Xeon).", "a search for a fragment's poses with the learned potential PET-MAD (70 atoms): 886 s on 16 vCPUs (AMD EPYC).", "a search for a step's saddles with the learned potential PET-MAD, 2 runs (70 to 76 atoms): 892 to 1,587 s each on 16 vCPUs (AMD EPYC).", "a search for a fragment's poses among spectators with the learned potential PET-MAD (76 atoms): 600 s on 16 vCPUs (Intel Xeon).", "rev-vdW-DF2 search for a saddle and its ends in our DFT code, with the learned potential PET-MAD choosing the steps (76 atoms): 558 s on 16 vCPUs (AMD EPYC).", "r²SCAN+rVV10 single point on a slab in our DFT code, with a search for lower electronic states, 2 runs (70 to 76 atoms): 138 to 274 s each on 16 vCPUs (Intel Xeon).", "optB88-vdW single point on a slab in our DFT code, with a search for lower electronic states, 2 runs (70 to 76 atoms): 39 to 50 s each on 16 vCPUs (AMD EPYC, Intel Xeon).", "RPBE single point on a slab in our DFT code, with a search for lower electronic states, 2 runs (70 to 76 atoms): 42 to 68 s each on 16 vCPUs (Intel Xeon).", "rev-vdW-DF2 force constants of an adsorbate by finite differences in our DFT code (76 atoms): 476 s on 16 vCPUs (AMD EPYC)."]}